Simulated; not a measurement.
{"material": "Pnma Cr₃C(010) on R-3m PdCoO₂(01-12)", "family": "joints between two conductors", "design": {"substrate": "PdCoO2", "film": "Cr3C", "fit": 1}, "method": "One abrupt interface between two stoichiometric slabs in vacuum, at 0 K, with the film strained to the substrate. Indices are on the axes of each space group's standard setting. Each crystal was relaxed beforehand in r²SCAN+rVV10 in VASP. The learned potential PET-MAD ranked its faces and endings, and with D3 chose the arrangement, and but for magnetic metals and some other magnets set the film's thinning and inner displacements and each slab's far face, which DFT holds as they are. r²SCAN+rVV10 in our DFT code (PAW, 480 eV, dipole correction) relaxed up to 6 Å on each side of the interface, and the same atoms of each slab alone, for up to three pairs of endings. The values are those of the pair with the highest work of separation less the cost of its two cuts, which is the potential's less what the bare slabs gain in DFT.", "check_against_measurements": {"summary": "The works were compared with published values for 30 pairs. The 6 pairs of solid elements, whose values rest on estimated surface energies, were 0.27 J/m² off (root mean square), but the 24 of a metal on a carbide, nitride or boride, mostly measured as liquid drops and then raised by 28% (the median by which the solid metals' calculated surface energies exceed their liquids' measured surface tensions), were 1.3 J/m² too high on average, and their differences hardly beat predicting none (1.15 against 1.26 J/m²). The work functions of 41 faces, nearly all of elements, were 0.31 eV off, and 0.11 eV too low on average. Works between other compounds, and the distance, are unchecked. About a fifth of the library was added after this comparison: most of its magnets, ordered alloys and semimetals, every crystal of over 24 atoms, and those with Pr, Nd or a noble gas.", "properties": {"work of separation": {"bar": "missed, with an error in a change of 1.18 J/m², against a bar of 0.45 and 1.44 for predicting no change", "least_change_taken_as_resolved": "1.45 J/m²"}, "contact potential": {"bar": "missed, with an error in a change of 0.41 eV, against a bar of 0.30 and 0.82 for predicting no change", "least_change_taken_as_resolved": "0.45 eV"}}}, "warnings": ["Nothing tests how far the two crystals would react in time, or whether this interface could be grown. Other faces, endings or oxygen contents can give very different values."], "substrate": {"formula": "PdCoO2", "space_group": "R-3m", "lattice_lengths_A": [2.817, 2.817, 17.74], "face": "(01-12)", "cells_in_the_ending": 1, "outer_planes_before_relaxing": "O, PdCo at 0.5 Å, O at 1.1 Å, O at 2.4 Å", "on_the_relaxed_bare_face": "each element's outermost atom lies at a depth of 0.0 Å for O, 0.5 Å for Co and 0.6 Å for Pd", "bare_work_function_eV": 5.02}, "film": {"formula": "Cr3C", "space_group": "Pnma", "lattice_lengths_A": [5.187, 6.558, 4.47], "face": "(010)", "cells_in_the_ending": 1, "outer_planes_before_relaxing": "Cr₂, Cr₂ at 0.7 Å, Cr₂C₂ at 2.0 Å", "on_the_relaxed_bare_face": "each element's outermost atom lies at a depth of 0.0 Å for Cr and 2.0 Å for C", "note": "The lattice lengths are the unstrained crystal's, and the bare levels the strained film's.", "bare_work_function_eV": 4.36}, "fit": "3 cells of Cr₃C(010) on 4 of PdCoO₂(01-12), with [101] along [20-2-1], in 69.1 Å² and 176 atoms; the film is strained by +1.1% and −1.7% in the plane and +0.3% along its normal", "values": {"work_of_separation_J_per_m2": 4.06, "shortest_distance_across_A": 1.87, "contact_potential_eV": -0.66}, "standard_errors": {}, "definitions": {"work_of_separation_J_per_m2": "The energy to part the interface into two relaxed slabs, with the film still strained.", "shortest_distance_across_A": "The shortest distance between an atom of the substrate and one of the film.", "contact_potential_eV": "The film's work function less the substrate's, on the bare faces that join."}, "search": ["the learned potential PET-MAD, with D3's dispersion, relaxed 48 placings of 3 pairs of endings, and has a work of separation of 4.27 J/m² for this one", "PdCoO₂ ends, before relaxing and in one cell of its face, in O, PdCo at 0.5 Å, O at 1.1 Å, O at 2.4 Å", "Cr₃C ends, before relaxing and in one cell of its face, in Cr₂, Cr₂ at 0.7 Å, Cr₂C₂ at 2.0 Å"], "other_endings": ["in the same DFT with Cr₃C ending in Cr₂, Cr₂C₂ at 1.3 Å, Cr₂ at 2.6 Å, which ranks 0.36 J/m² behind: contact potential −0.70 eV and work of separation 3.96 J/m², with a bare work function of 4.31 eV for Cr₃C and Cr–O nearest across (its joined cell's furthest atom, of Cr, moved 0.35 Å)"], "bonding": "shortest distance across 1.87 Å (Cr–O, the film's atom first); contacts within 1.17 times their covalent radii and 0.7 Å of both atoms' shortest: Cr–O 11.6 per nm² at 1.87–2.34 Å, Cr–Co 13.0 per nm² at 2.41–2.96 Å, Cr–Pd 15.9 per nm² at 2.51–3.13 Å", "structure": {"cell_A": [[2.817, 6.133, 0.0], [-8.451, 6.133, 0.0], [0.0, 0.0, 38.4]], "symbols": "O Co Pd O O Co Pd O O Co Pd O O Co Pd O O Co Pd O O Co Pd O O Co Pd O O Co Pd O O Co Pd O O Co Pd O O Co Pd O O Co Pd O O Co Pd O O Co Pd O O Co Pd O O Co Pd O O Co Pd O O Co Pd O O Co Pd O O Co Pd O Cr Cr C C Cr Cr Cr Cr Cr Cr C C Cr Cr Cr Cr Cr Cr C C Cr Cr Cr Cr Cr Cr C C Cr Cr Cr Cr Cr Cr C C Cr Cr Cr Cr Cr Cr C C Cr Cr Cr Cr Cr Cr C C Cr Cr Cr Cr Cr Cr C C Cr Cr Cr Cr Cr Cr C C Cr Cr Cr Cr Cr Cr C C Cr Cr Cr Cr Cr Cr C C Cr Cr Cr Cr Cr Cr C C Cr Cr Cr Cr", "substrate_atoms": 80, "positions_from_the_learned_potential_A": [[-4.23, 8.5, 7.46], [-5.63, 9.54, 8.0], [-4.22, 6.62, 8.03], [-4.22, 10.77, 8.44], [-5.63, 9.18, 9.8], [-4.23, 10.32, 10.31], [-5.63, 7.25, 10.33], [-5.63, 11.46, 10.84], [-4.22, 9.83, 12.14], [-5.63, 10.97, 12.67], [-4.23, 7.91, 12.67], [-7.04, 5.98, 13.19], [-5.63, 10.5, 14.49], [-7.04, 5.51, 15.01], [-5.61, 8.57, 15.02], [-5.63, 6.66, 15.54], [-4.21, 11.13, 16.84], [-5.64, 6.11, 17.41], [-4.18, 9.23, 17.5], [-4.25, 7.23, 18.1], [-1.41, 8.5, 7.46], [-2.82, 9.54, 8.0], [-1.41, 6.62, 8.03], [-4.22, 4.63, 8.44], [-2.82, 9.18, 9.8], [-4.23, 4.19, 10.31], [-2.82, 7.25, 10.33], [-5.63, 5.32, 10.84], [-4.22, 3.7, 12.14], [-5.63, 4.84, 12.67], [-1.41, 7.91, 12.67], [-4.22, 5.98, 13.2], [-5.63, 4.36, 14.5], [-4.22, 5.51, 15.03], [-2.81, 8.56, 15.07], [-2.81, 6.64, 15.61], [-4.24, 5.01, 16.85], [-2.8, 6.01, 17.48], [-4.15, 3.07, 17.5], [-1.35, 7.08, 18.14], [-7.04, 8.5, 7.46], [0.0, 3.41, 8.0], [-7.04, 6.62, 8.03], [1.41, 4.63, 8.44], [0.0, 3.05, 9.8], [1.41, 4.19, 10.31], [0.0, 1.12, 10.33], [0.0, 5.32, 10.84], [1.41, 3.7, 12.14], [0.0, 4.84, 12.67], [-7.04, 7.91, 12.67], [1.41, 5.98, 13.2], [-0.0, 4.35, 14.48], [1.41, 5.49, 15.02], [-0.0, 2.41, 14.98], [-0.0, 0.5, 15.57], [1.41, 4.93, 16.81], [-5.65, 12.14, 17.47], [-7.08, 9.11, 17.33], [-7.09, 7.16, 18.11], [-1.41, 2.37, 7.46], [-2.82, 3.41, 8.0], [1.41, 6.62, 8.03], [-1.41, 4.63, 8.44], [-2.82, 3.05, 9.8], [-1.41, 4.19, 10.31], [0.0, 7.25, 10.33], [-2.82, 5.32, 10.84], [-1.41, 3.7, 12.14], [-2.82, 4.84, 12.67], [-1.41, 1.77, 12.67], [-1.41, 5.98, 13.21], [-2.82, 4.35, 14.5], [-1.41, 5.49, 15.03], [-2.84, 2.41, 15.02], [-0.0, 6.62, 15.59], [-1.42, 4.93, 16.83], [0.01, 5.95, 17.48], [-1.39, 2.95, 17.28], [1.39, 7.08, 18.11], [-4.22, 3.63, 30.94], [-2.26, 5.5, 30.94], [-4.11, 7.66, 30.91], [-0.97, 6.98, 30.91], [-2.4, 7.86, 29.93], [-4.39, 6.04, 29.92], [-2.8, 4.31, 29.03], [-0.81, 6.08, 29.03], [-1.05, 8.42, 27.83], [-3.06, 6.65, 27.85], [-1.18, 4.54, 27.8], [-4.24, 5.03, 27.8], [-0.84, 6.1, 26.54], [-2.78, 4.3, 26.53], [-4.39, 6.0, 25.79], [-2.44, 7.81, 25.79], [-4.18, 3.64, 24.52], [-2.16, 5.45, 24.52], [-4.04, 7.55, 24.52], [-0.98, 7.11, 24.52], [-2.43, 7.81, 23.28], [-4.39, 5.99, 23.29], [-2.77, 4.22, 22.47], [-0.81, 6.07, 22.48], [-1.06, 8.41, 21.24], [-3.06, 6.59, 21.32], [-1.18, 4.54, 21.22], [-4.21, 4.89, 21.26], [-0.84, 6.09, 19.93], [-2.72, 4.26, 19.92], [-4.32, 5.88, 19.43], [-2.41, 7.9, 19.47], [0.48, 5.67, 30.94], [-0.39, 1.41, 30.94], [-2.23, 3.57, 30.91], [0.91, 2.89, 30.91], [-0.53, 3.77, 29.93], [-2.51, 1.95, 29.92], [1.89, 6.35, 29.03], [-7.38, 8.12, 29.03], [0.83, 4.33, 27.83], [-1.18, 2.56, 27.85], [-7.76, 6.58, 27.8], [0.46, 7.08, 27.8], [-7.41, 8.14, 26.54], [1.91, 6.34, 26.53], [-2.51, 1.92, 25.79], [-0.56, 3.72, 25.79], [0.51, 5.69, 24.52], [-0.28, 1.36, 24.52], [-2.16, 3.46, 24.52], [0.9, 3.02, 24.52], [-0.54, 3.72, 23.28], [-2.5, 1.91, 23.28], [1.9, 6.31, 22.46], [-7.39, 8.1, 22.46], [0.86, 4.3, 21.22], [-1.13, 2.52, 21.14], [-7.83, 6.61, 21.15], [0.46, 7.01, 21.24], [-7.36, 8.13, 19.86], [1.82, 6.17, 19.89], [-2.37, 2.05, 19.42], [-0.21, 3.97, 19.27], [-6.1, 7.71, 30.94], [-4.14, 9.59, 30.94], [2.47, 5.62, 30.91], [-5.67, 4.94, 30.91], [-7.1, 5.81, 29.93], [-6.27, 10.13, 29.92], [-4.68, 8.4, 29.03], [-5.5, 4.03, 29.03], [-5.74, 6.38, 27.83], [-4.94, 10.74, 27.85], [-3.06, 8.63, 27.8], [-6.12, 9.12, 27.8], [-5.53, 4.06, 26.54], [-4.66, 8.39, 26.53], [-6.27, 10.09, 25.79], [-7.13, 5.77, 25.79], [-6.06, 7.73, 24.52], [-4.04, 9.54, 24.52], [-5.91, 11.64, 24.52], [-5.68, 5.06, 24.52], [-7.12, 5.77, 23.29], [-6.28, 10.09, 23.29], [-4.71, 8.33, 22.5], [-5.52, 4.02, 22.5], [-5.76, 6.34, 21.28], [-4.95, 10.69, 21.32], [-3.12, 8.62, 21.31], [-6.12, 9.02, 21.19], [-5.54, 4.03, 19.99], [-4.65, 8.3, 20.01], [-5.95, 10.13, 19.29], [-7.02, 5.67, 19.38]], "relaxed_positions_A": [[-4.23, 8.5, 7.46], [-5.63, 9.54, 8.0], [-4.22, 6.62, 8.03], [-4.22, 10.77, 8.44], [-5.63, 9.18, 9.8], [-4.23, 10.32, 10.31], [-5.63, 7.25, 10.33], [-5.63, 11.46, 10.84], [-4.22, 9.83, 12.14], [-5.63, 10.97, 12.67], [-4.23, 7.91, 12.67], [-7.04, 5.98, 13.19], [-5.63, 10.48, 14.49], [-7.05, 5.5, 15.01], [-5.62, 8.55, 14.99], [-5.64, 6.65, 15.51], [-4.23, 11.12, 16.84], [-5.65, 6.11, 17.4], [-4.18, 9.19, 17.45], [-4.23, 7.2, 18.05], [-1.41, 8.5, 7.46], [-2.82, 9.54, 8.0], [-1.41, 6.62, 8.03], [-4.22, 4.63, 8.44], [-2.82, 9.18, 9.8], [-4.23, 4.19, 10.31], [-2.82, 7.25, 10.33], [-5.63, 5.32, 10.84], [-4.22, 3.7, 12.14], [-5.63, 4.84, 12.67], [-1.41, 7.91, 12.67], [-4.22, 5.98, 13.19], [-5.63, 4.35, 14.49], [-4.22, 5.5, 15.02], [-2.81, 8.55, 15.03], [-2.81, 6.64, 15.58], [-4.24, 4.99, 16.84], [-2.8, 6.0, 17.48], [-4.14, 3.05, 17.45], [-1.38, 7.12, 18.14], [-7.04, 8.5, 7.46], [0.0, 3.41, 8.0], [-7.04, 6.62, 8.03], [1.41, 4.63, 8.44], [0.0, 3.05, 9.8], [1.41, 4.19, 10.31], [0.0, 1.12, 10.33], [0.0, 5.32, 10.84], [1.41, 3.7, 12.14], [0.0, 4.84, 12.67], [-7.04, 7.91, 12.67], [1.41, 5.98, 13.2], [-0.0, 4.34, 14.48], [1.4, 5.49, 15.02], [0.0, 2.4, 14.96], [-0.01, 0.5, 15.55], [1.4, 4.93, 16.83], [-5.66, 12.16, 17.46], [-7.08, 9.12, 17.34], [-7.09, 7.2, 18.08], [-1.41, 2.37, 7.46], [-2.82, 3.41, 8.0], [1.41, 6.62, 8.03], [-1.41, 4.63, 8.44], [-2.82, 3.05, 9.8], [-1.41, 4.19, 10.31], [0.0, 7.25, 10.33], [-2.82, 5.32, 10.84], [-1.41, 3.7, 12.14], [-2.82, 4.84, 12.67], [-1.41, 1.77, 12.67], [-1.41, 5.98, 13.2], [-2.82, 4.35, 14.49], [-1.41, 5.49, 15.03], [-2.84, 2.4, 14.99], [-0.01, 6.62, 15.57], [-1.41, 4.94, 16.83], [0.0, 5.99, 17.48], [-1.38, 2.96, 17.24], [1.39, 7.14, 18.04], [-4.19, 3.68, 30.97], [-2.23, 5.55, 30.97], [-4.08, 7.71, 30.94], [-0.94, 7.03, 30.94], [-2.37, 7.91, 29.96], [-4.36, 6.09, 29.95], [-2.77, 4.36, 29.06], [-0.78, 6.13, 29.06], [-1.02, 8.47, 27.86], [-3.03, 6.7, 27.87], [-1.15, 4.59, 27.82], [-4.21, 5.08, 27.82], [-0.81, 6.15, 26.56], [-2.75, 4.35, 26.56], [-4.36, 6.05, 25.82], [-2.41, 7.86, 25.82], [-4.15, 3.69, 24.55], [-2.13, 5.5, 24.55], [-4.0, 7.6, 24.55], [-0.95, 7.16, 24.55], [-2.39, 7.85, 23.29], [-4.37, 6.06, 23.3], [-2.75, 4.3, 22.5], [-0.76, 6.1, 22.51], [-1.02, 8.47, 21.25], [-2.98, 6.64, 21.32], [-1.18, 4.62, 21.22], [-4.19, 4.99, 21.29], [-0.79, 6.16, 19.96], [-2.74, 4.32, 19.91], [-4.32, 5.91, 19.41], [-2.4, 8.03, 19.45], [0.51, 5.72, 30.97], [-0.36, 1.46, 30.97], [-2.2, 3.62, 30.94], [0.94, 2.94, 30.94], [-0.5, 3.82, 29.96], [-2.48, 2.0, 29.95], [1.92, 6.4, 29.06], [-7.35, 8.17, 29.06], [0.86, 4.38, 27.86], [-1.15, 2.61, 27.87], [-7.73, 6.63, 27.82], [0.49, 7.13, 27.82], [-7.38, 8.19, 26.56], [1.94, 6.39, 26.56], [-2.48, 1.97, 25.82], [-0.53, 3.77, 25.82], [0.54, 5.74, 24.55], [-0.25, 1.41, 24.55], [-2.13, 3.51, 24.55], [0.93, 3.07, 24.55], [-0.5, 3.76, 23.29], [-2.48, 1.97, 23.28], [1.93, 6.39, 22.46], [-7.35, 8.14, 22.49], [0.88, 4.36, 21.22], [-1.1, 2.58, 21.16], [-7.81, 6.68, 21.14], [0.47, 7.09, 21.29], [-7.28, 8.21, 19.9], [1.82, 6.23, 19.93], [-2.25, 2.06, 19.42], [-0.26, 4.07, 19.25], [-6.06, 7.76, 30.97], [-4.11, 9.64, 30.97], [2.5, 5.67, 30.94], [-5.64, 4.99, 30.94], [-7.07, 5.86, 29.96], [-6.24, 10.18, 29.95], [-4.65, 8.45, 29.06], [-5.47, 4.08, 29.06], [-5.71, 6.42, 27.86], [-4.91, 10.79, 27.87], [-3.03, 8.68, 27.82], [-6.09, 9.17, 27.82], [-5.5, 4.11, 26.56], [-4.63, 8.44, 26.56], [-6.24, 10.14, 25.82], [-7.1, 5.82, 25.82], [-6.03, 7.78, 24.55], [-4.01, 9.59, 24.55], [-5.88, 11.69, 24.55], [-5.65, 5.11, 24.55], [-7.08, 5.81, 23.32], [-6.27, 10.16, 23.3], [-4.66, 8.4, 22.53], [-5.48, 4.07, 22.52], [-5.72, 6.43, 21.29], [-4.94, 10.79, 21.35], [-3.06, 8.66, 21.34], [-6.08, 9.08, 21.23], [-5.56, 4.12, 20.02], [-4.58, 8.34, 20.06], [-5.82, 10.12, 19.3], [-7.03, 5.76, 19.37]], "largest_force_eV_per_A": 0.067}, "run_times": ["structure search with the learned potential PET-MAD and D3 (176 atoms): 516 s on 16 vCPUs (Intel Xeon).", "r²SCAN+rVV10 relaxation of a slab in our DFT code, 5 runs (80 to 176 atoms): 73 to 2,481 s each on 16 vCPUs (Intel Xeon).", "r²SCAN+rVV10 single point of a slab in our DFT code, 5 runs (80 to 176 atoms): 174 to 994 s each on 16 vCPUs (Intel Xeon)."]}